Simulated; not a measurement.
{"formula": "KLi2ScI6", "space_group": "R3", "property": "relaxed structure and formation energy", "method": {"name": "r²SCAN+rVV10", "program": "our DFT code"}, "notes": ["A learned potential took the relaxation's first steps, and DFT finished it. No distortion of lower symmetry was looked for, except any that an order of spins or orbitals brings, so the crystal may be unstable against one.", "The values with spin–orbit coupling rest on a further run, with no atom moved. All the others leave it out. In our tests on six compounds, our DFT code and VASP differed by 0.01 eV per atom on average in the coupling's effect on the formation energy.", "The hull is built from a list of measured and predicted phases of these elements, in the same method. Most of those were relaxed by a learned potential and then loosely by DFT, which in a few left the potential's cell as it was.", "In our tests the cohesive energies of 22 transition metals missed by 0.4 eV per atom on average, and a compound carries its elements' errors in proportion.", "A label such as Li1 counts that element's sites, in the structure's order.", "The formation energy is relative to bcc K, bcc Li, hcp Sc (ferromagnetic in r²SCAN+rVV10, unlike the real metal; the moments lower that metal by about 40 meV per Sc atom) and solid I₂.", "Our list of phases has no other structure of this formula, so none was compared.", "The gap of a halide in r²SCAN+rVV10 is typically 25 to 35% too narrow, by our tests.", "With spin–orbit coupling a gap in r²SCAN+rVV10 is usually too narrow, so it needn't be nearer the real one than the gap without."], "values": {"formation_energy_eV_per_atom": -1.418, "energy_above_hull_meV_per_atom": 42, "cohesive_energy_eV_per_atom": 3.13, "band_gap_eV": 2.74, "gap_is_direct": true, "least_direct_gap_eV": 2.74, "density_g_per_cm3": 4.05, "volume_Å3_per_atom": 35.23, "magnetic_order": "none", "formation_energy_with_spin_orbit_eV_per_atom": -1.402, "band_gap_with_spin_orbit_eV": 2.43, "least_direct_gap_with_spin_orbit_eV": 2.43, "dimensions_of_bonding": 3, "is_polar": true, "nearest_neighbours_Å": {"Sc–I": 2.89, "Li–I": 2.9, "K–I": 3.33}, "neighbours": {"K": "6 I (3 at 3.33 and 3 at 3.46 Å) [KI₆ octahedron, angles 82 to 102°]", "Li1": "6 I (3 at 2.90 and 3 at 3.11 Å) [LiI₆ octahedron, angles 81 to 94°]", "Li2": "6 I (3 at 3.00 and 3 at 3.09 Å) [LiI₆ octahedron, angles 79 to 100°]", "Sc": "6 I (3 at 2.89 and 3 at 2.90 Å) [ScI₆ octahedron, angles 85 to 95°]", "I1": "1 Sc at 2.90 Å, 2 Li at 3.00 and 3.11 Å and 1 K at 3.46 Å", "I2": "1 Sc at 2.89 Å, 2 Li at 2.90 and 3.09 Å and 1 K at 3.33 Å"}, "shortest_distances_of_other_pairs_Å": {"Li–Sc": 3.87, "K–Li": 3.95}, "lowest_mixture_of_other_formulas": [{"formula": "ScI3", "space_group": "R-3", "share_of_atoms": 0.4, "formation_energy_eV_per_atom": -1.437, "structure_is_by_analogy": true}, {"formula": "LiI", "space_group": "Fm-3m", "share_of_atoms": 0.3, "formation_energy_eV_per_atom": -1.365, "structure_is_from": "the Materials Project"}, {"formula": "K2LiI3", "space_group": "Pnma", "share_of_atoms": 0.3, "formation_energy_eV_per_atom": -1.585, "structure_is_from": "Alexandria"}], "energy_above_that_mixture_meV_per_atom": 42}, "structure": {"cell": {"a": 7.604, "c": 21.109}, "sites": [["K", "3a", 0, 0, 0], ["Li", "3a", 0, 0, 0.1871], ["Li", "3a", 0, 0, 0.6966], ["Sc", "3a", 0, 0, 0.5131], ["I", "9b", 0.005, 0.3469, 0.1072], ["I", "9b", 0.0649, 0.7215, 0.2642]], "relaxed_in": "r²SCAN+rVV10", "before_relaxation": {"source": "a calculated one from the Alexandria database", "space_group": "R3", "cell": {"a": 7.738, "c": 21.386}, "sites": [["K", "3a", 0, 0, 0], ["Li", "3a", 0, 0, 0.1915], ["Li", "3a", 0, 0, 0.6995], ["Sc", "3a", 0, 0, 0.5147], ["I", "9b", 0.0075, 0.3489, 0.1103], ["I", "9b", 0.0722, 0.7255, 0.2663]]}}, "notes_on_the_results": {"notes": ["Through its 6 I, Li1 shares edges with 3 Sc, and corners with 6 Li (Li–I–Li 128 to 147°). Through its 6 I, Li2 shares a face with 1 Sc, and corners with 6 Li (Li–I–Li 128 to 147°) and 3 Sc. Through its 6 I, Sc shares a face with 1 Li, edges with 3 Li, and corners with 3 Li. That count leaves out K.", "No moments survive from a start with parallel spins.", "The band gap is direct, at Γ. The conduction bands are as low at the zone-boundary point k = (0.5, 0, 0.5), to within 0.01 eV. Here k is in the reciprocal axes of the conventional cell."], "on_the_method": {"known_error": "On compounds with a large volume per atom in our tests, it missed measured formation enthalpies by 0.06 eV per atom and volumes by 1.7% on average. Its competing phases and elements may have used any of our builds. Put on one zero, their energies agreed within 0.13 meV per atom in nine of ten, but about one magnetic run in fifty ended in another state."}}, "run_times": {"relaxation_and_ground_state": ["The learned potential PET-MAD, first guess at the structure, which DFT may not use (10 atoms): 11 s on 4 vCPUs (AMD EPYC).", "Our DFT code, r²SCAN+rVV10 single point, 2 runs (10 atoms): 8 s (25 k-points) and 14 s (3×3×3 k-mesh, spin-polarised) on 4 vCPUs (Intel Xeon).", "Our DFT code, r²SCAN+rVV10 relaxation (10 atoms, 3×3×3 k-mesh, 7 steps): 19 s on 4 vCPUs (Intel Xeon).", "Our DFT code, r²SCAN+rVV10 relaxation (10 atoms, 5×5×5 k-mesh, 2 steps): 17 s on 16 vCPUs (Intel Xeon).", "Our DFT code, r²SCAN+rVV10 single point with band energies, 2 runs (10 atoms, 3×3×3 k-mesh): 13 s (bands at 50 k-points) and 15 s (bands at 40 k-points) on 16 vCPUs (Intel Xeon).", "Our DFT code, r²SCAN+rVV10 single point with band energies (10 atoms, 3×3×3 k-mesh, bands at 30 k-points): 21 s on 4 vCPUs (Intel Xeon).", "Our DFT code, r²SCAN+rVV10+SOC single point with band energies, 2 runs (10 atoms, 25 k-points): 11 s (with a search for the band edges over many further k-points) and 12 s (bands at 8 k-points) on 16 vCPUs (Intel Xeon).", "Together these used 23 vCPU-minutes."]}}